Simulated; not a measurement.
{"formula": "Rh2GaAl8", "space_group": "C2/m", "property": "orbital make-up of the electronic states", "method": {"name": "r²SCAN, with Löwdin's projections of the states", "program": "our DFT code", "known_error": "In our tests on 61 crystals, our DFT code and VASP agreed within 0.05 eV on a centre and 1 point on a share nine times in ten, but another choice of orbitals often changes a share by 10 to 60% of itself, and typically moves a centre by 0.1 eV, or by 0.3 for an early metal's d and 0.7 for a metal's p."}, "notes": ["Our DFT code projects the states on free atoms' orbitals, made orthogonal by Löwdin's method, and our own script averages over energy, so counts and shares are approximate.", "A shell's centre is the mean energy of the middle 80% of its filled states, over all its element's atoms, and its marks are the means around their 10% and 90% points. Its count includes its share of the bonds, so a formally empty shell has one too.", "Energies are from the Fermi level, and states are counted down to −12 eV, or −17 for Ga 4s, Ga 4p and Al 3p. A shell may have gaps between its marks, so its centre is a mean and needn't be a level. Weight in a distant band can pull a mark far out, and the centre too.", "Densities of states are of both spins, and are converged to about 5%, except beside narrow peaks and in dips. Those at the Fermi level are averaged over about 0.1 eV, so beside a steep edge they take in its tail.", "The rest of the states lies in shells that aren't named, such as most elements' outer s, or in no orbital, as between the atoms. Most metals' empty p shells aren't projected on, so their neighbours' counts and shares take in part of that weight."], "structure": {"cell": {"a": 6.962, "b": 13.875, "c": 4.752, "beta": 132.38}, "sites": [["Rh", "4g", 0, 0.341, 0], ["Ga", "2a", 0, 0, 0], ["Al", "4h", 0, 0.1033, 0.5], ["Al", "4i", 0.4477, 0, 0.6988], ["Al", "8j", 0.2461, 0.3168, 0.7505]], "relaxed_in": "r²SCAN", "starting_structure": "a calculated one from the Alexandria database"}, "values": {"filled_shells": {"Rh 4d": {"electrons_per_atom": 8.5, "centre_eV": -3.42, "lower_mark_eV": -5.2, "upper_mark_eV": -1.9}, "Ga 4s": {"electrons_per_atom": 1.0, "centre_eV": -6.55, "lower_mark_eV": -10.8, "upper_mark_eV": -2.7}, "Ga 4p": {"electrons_per_atom": 2.3, "centre_eV": -4.29, "lower_mark_eV": -8.8, "upper_mark_eV": -0.9}, "Al 3p": {"electrons_per_atom": 2.0, "centre_eV": -4.29, "lower_mark_eV": -8.7, "upper_mark_eV": -1.0}}, "states_at_the_fermi_level_per_eV_per_atom": 0.24, "mean_states_per_eV_per_atom_in_ranges_from_the_fermi_level": {"−1.5 to 0 eV": 0.32, "−0.3 to 0 eV": 0.24, "0 to 0.3 eV": 0.23, "0 to 1.5 eV": 0.26}, "shares_at_the_fermi_level_percent": {"Al 3p": 52, "Rh 4d": 15, "Ga 4p": 10, "Ga 4s": 1, "the rest": 22}, "states_at_the_fermi_level_per_eV_per_atom_of_its_element": {"Rh 4d": 0.2, "Ga 4s": 0.028, "Ga 4p": 0.25, "Al 3p": 0.17}}, "ground_state": {"method": "r²SCAN", "program": "our DFT code", "energy_above_hull_meV_per_atom": 50, "magnetic_order": "none"}, "notes_on_the_results": {"notes": ["Within 1.5 eV of the Fermi level the density of states, per eV and atom and averaged over about 0.1 eV, is highest (0.51) at the lower end of that range. Within 1.5 eV of the Fermi level it is lowest (0.21) at +0.25 eV."]}, "run_times": {"this_property": ["Our DFT code, r²SCAN single point with density of states (11 atoms, 8×8×8 k-mesh, 15×15×15 k-mesh for the density of states): 47 s on 16 vCPUs (AMD EPYC)."]}}